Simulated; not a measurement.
{"formula": "YPSe2S2", "space_group": "P-1", "property": "lattice thermal conductivity", "of": {"temperature_K": 300}, "method": {"name": "the phonons' Boltzmann equation with three-phonon, four-phonon and isotope scattering, and wave-like tunnelling between branches, on forces from r²SCAN+rVV10", "program": "The DFT code, phono3py 4.13 and FourPhonon 1.3, with our own scripts for the force constants", "known_error": "In our test of r²SCAN+rVV10 near 300 K on 14 crystals of layers or chains, and none of molecules, it was typically a factor of 1.4 from the measured value, and mostly too high."}, "notes": ["Se and S are ordered here on sites with like surroundings, over which a real sample may mix them at random. The conductivity is the ordered model's. Scattering by disorder is left out, so the disordered alloy's may be several times lower, above all where it mixes unlike masses.", "The conductivity is a mean over directions, for the perfect lattice as it is at 0 K, whether or not that survives to this temperature.", "The force constants were fitted to the forces in 142 randomly displaced supercells, with Born charges found by perturbation theory with r²SCAN.", "Across weak bonds the value is the least sure: in three layered crystals, other random supercells moved it by 11 to 24%, and the ratio of the best direction to the worst by up to 37%.", "The strongest bonds set the cubic forces' share, which says little of a loosely held atom.", "The carriers' medians are weighted by the heat that each mode carries, and that of the free path needn't be the product of the other two. These medians follow whichever modes still carry the heat, so more scattering can raise them.", "The carriers' speed along a direction is only its part that way, and the figures that name no direction are of the mean.", "Branches are counted from the lowest at each wavevector.", "The phonons' mesh has 729 wavevectors, and a listed mode's share of the heat is that of all its equivalent wavevectors together. The modes nearest Γ also stand for the longer waves that the mesh misses, so their shares, and those of the lowest frequencies, depend on the mesh.", "Tunnelling between branches is in the conductivity, and is left out of the shares of the heat and of the medians.", "An element's sites are numbered in the order in which the structure lists them.", "Wavevectors q are in the reciprocal axes of the conventional cell.", "The remaining notes are on the crystal's structure and ground state.", "The gap in r²SCAN+rVV10 is typically 20 to 30% too narrow, by our tests."], "caution": "The crystal's structure or ground state is in some doubt; see the notes after the results.", "values": {"conductivity_W_per_m_K": 2.0, "conductivity_by_axis_W_per_m_K": {"a": 2.9, "b": 2.4, "c": 0.72}, "principal_conductivities_W_per_m_K": [0.69, 2.3, 3.0], "isotopically_pure_conductivity_W_per_m_K": 2.0, "conductivity_in_100_nm_grains_W_per_m_K": 1.4, "conductivity_by_axis_within_one_100_nm_grain_W_per_m_K": {"a": 2.0, "b": 1.7, "c": 0.49}, "frequency_below_which_heat_is_carried_in_100_nm_grains_cm-1": {"50%": 36, "90%": 122}, "percent_of_heat_by_the_lowest_three_branches_in_100_nm_grains": 76, "lattice_thermal_diffusivity_mm2_per_s": 1.4, "isochoric_heat_capacity_MJ_per_m3_K": 1.43, "heat_carriers": {"median_free_path_nm": 32, "median_speed_km_per_s": 1.9, "median_lifetime_ps": 16, "percent_of_heat_capacity_that_carries_half_the_heat": 1.0}, "heat_carriers_along_the_best_direction": {"median_speed_km_per_s": 1.8, "median_lifetime_ps": 16, "percent_of_heat_capacity_that_carries_half_the_heat": 0.62}, "heat_carriers_along_the_worst_direction": {"median_speed_km_per_s": 0.98, "median_lifetime_ps": 23, "percent_of_heat_capacity_that_carries_half_the_heat": 0.27}, "frequency_below_which_heat_is_carried_cm-1": {"50%": 31, "90%": 88}, "percent_of_heat_by_frequency_cm-1": {"0 to 20": 20, "20 to 40": 47, "40 to 60": 17, "60 to 80": 5, "80 to 100": 2, "100 to 120": 2, "120 to 140": 2, "over 140": 5}, "percent_of_heat_by_branch": {"1": 21, "2": 34, "3": 28, "4": 4, "5": 2, "6": 1, "7 to 36": 11}, "modes_that_carry_the_most_heat": [{"branch": 3, "at": "q = (1/9, 0, 0)", "equivalent_wavevectors": 2, "frequency_cm-1": 25, "speed_km_per_s": 4.2, "lifetime_ps": 46, "percent_of_heat": 3.0}, {"branch": 2, "at": "q = (0, 1/9, 0)", "equivalent_wavevectors": 2, "frequency_cm-1": 11, "speed_km_per_s": 2.6, "lifetime_ps": 88, "percent_of_heat": 2.1}, {"branch": 3, "at": "q = (0, 1/9, 0)", "equivalent_wavevectors": 2, "frequency_cm-1": 22, "speed_km_per_s": 3.8, "lifetime_ps": 33, "percent_of_heat": 1.7}, {"branch": 3, "at": "q = (0, 1/9, 1/9)", "equivalent_wavevectors": 2, "frequency_cm-1": 22, "speed_km_per_s": 3.4, "lifetime_ps": 43, "percent_of_heat": 1.6}, {"branch": 3, "at": "q = (1/9, 0, 1/9)", "equivalent_wavevectors": 2, "frequency_cm-1": 24, "speed_km_per_s": 3.6, "lifetime_ps": 39, "percent_of_heat": 1.6}, {"branch": 3, "at": "q = (0, 0, 1/9)", "equivalent_wavevectors": 2, "frequency_cm-1": 12, "speed_km_per_s": 2.3, "lifetime_ps": 86, "percent_of_heat": 1.5}, {"branch": 2, "at": "q = (1/9, 1/9, 0)", "equivalent_wavevectors": 2, "frequency_cm-1": 20, "speed_km_per_s": 3.0, "lifetime_ps": 47, "percent_of_heat": 1.5}, {"branch": 2, "at": "q = (0, 1/9, 1/9)", "equivalent_wavevectors": 2, "frequency_cm-1": 14, "speed_km_per_s": 2.9, "lifetime_ps": 53, "percent_of_heat": 1.5}], "heat_capacity_weighted_anharmonic_linewidth_percent_of_frequency": 1.9, "cubic_forces_at_classical_thermal_displacements_percent_of_harmonic": 17, "four_phonon_percent_of_heat_carrying_phonons_scattering": 7, "tunnelling_percent_of_conductivity": 5}, "structure": {"cell": {"a": 6.588, "b": 6.807, "c": 7.045, "alpha": 83.43, "beta": 87.92, "gamma": 81.14}, "sites": [["Y", "2i", 0.2125, 0.1965, 0.0688], ["P", "2i", 0.311, 0.7741, 0.7986], ["Se", "2i", 0.0827, 0.047, 0.7298], ["Se", "2i", 0.1228, 0.5377, 0.7613], ["S", "2i", 0.3917, 0.7741, 0.0797], ["S", "2i", 0.4368, 0.2481, 0.3703]], "relaxed_in": "r²SCAN+rVV10", "starting_structure": "a calculated one from the Open Quantum Materials Database"}, "ground_state": {"method": "r²SCAN+rVV10", "program": "dft", "energy_above_hull_meV_per_atom": 22, "magnetic_order": "none"}, "notes_on_the_results": {"notes": ["The direction of the lowest principal value lies 2° from the normal to a and b.", "The conductivity would be 8% higher without four-phonon scattering, and 2% lower in the relaxation-time approximation.", "Our own correction for the longest sound waves, which phono3py's mesh samples poorly, gives 12% of the conductivity.", "The grains' walls are taken to scatter every phonon. The conductivity in grains includes 0.10 W/(m K) of tunnelling, which was calculated again with the walls' scattering added to the modes' widths. The values by axis within one grain include tunnelling.", "Tunnelling isn't calculated again for the mean values without four-phonon scattering and with one isotope of each element, but is held at 0.10 W/(m K).", "By the fitted force constants, the lowest optical mode at Γ is 72 cm⁻¹, with 58% of its kinetic energy on Se (40% on Se1 and 18% on Se2) and 26% on Y; and the lowest mode of the waves that double the cell, at q = (0, 0, 1/2), is 19 cm⁻¹, with 48% of its kinetic energy on Se (27% on Se2 and 22% on Se1), 30% on Y and 13% on S. Under 40 cm⁻¹ the fit can be off by tens of cm⁻¹, and can hide a weak instability. A mode can be low because its atoms are heavy, so these shares needn't show which atom is held most loosely.", "A separate calculation of its harmonic spectrum, by frozen waves, found no imaginary mode at its own wavevectors.", "The remaining notes are on the crystal's structure and ground state.", "Another structure of this formula, one from OQMD in space group P-1 too but with its atoms arranged differently, lies 17 meV per atom below the crystal."]}, "run_times": {"this_property": ["Drawing of randomly displaced supercells: 3 s on 4 vCPUs (AMD EPYC).", "r²SCAN+rVV10 single point, 146 runs: from 5 s (36 atoms, 2×2×2 k-mesh) to 56 s (60 atoms, 2×2×2 k-mesh) on 16 vCPUs, summing to 33 min.", "r²SCAN DFPT permittivity and Born charges with their ground state (12 atoms, 48 k-points, further k-points of its own for the field's response): 2.8 min on 16 vCPUs (Intel Xeon).", "phono3py and FourPhonon, phonon Boltzmann transport with three-phonon scattering and randomly sampled four-phonon processes, after a fit of force constants to given forces (12 atoms, 729 three-phonon q-points): 11 min on 16 vCPUs (AMD EPYC).", "Together these used 12 vCPU-hours."]}}